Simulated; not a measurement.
{"property": "adsorption energy", "adsorbate": "Ni(CO)4", "adsorbate_name": "tetracarbonylnickel", "adsorbate_formula": "C4NiO4", "surface": "α-cristobalite SiO₂(101) with 4.9 single silanols per nm²", "series": ["Adsorption of the metal carbonyls on α-cristobalite SiO₂(101) with 4.9 single silanols per nm², changing the metal", "Adsorption of compounds of Ni on α-cristobalite SiO₂(101) with 4.9 single silanols per nm², changing the ligands", "Adsorption of Ni(CO)4 on the metals, nitrides and oxides that meet in selective deposition, changing the surface"], "definition": "The energy of the slab with one adsorbate, less those of the relaxed clean slab and the free adsorbate, so that a negative one means binding. It has no zero-point, thermal or spin–orbit term.", "method": "Plane-wave PAW DFT, with a dipole correction and Gaussian smearing of 0.01 eV, extrapolated to none. r²SCAN+rVV10 relaxed the slabs at a cutoff of 570 eV with the Γ point. rev-vdW-DF2, RPBE-D3, HSE06-D3 and ωB97M-V are self-consistent single points on those structures, at 510 eV (570 for ωB97M-V). D3 is the dftd3 library's, with zero damping for RPBE and Becke–Johnson damping for HSE06. The free adsorbate is in a box, at Γ, relaxed from a conformer that the learned potential OrbMol chose. The DFT code's cutoffs are the middle of a smooth edge, and its single points have its search for lower electronic states. The slab's runs have no spin, and that with the adsorbate was tested for a magnetic state.", "slab": "The slab was cut from the bulk crystal, with two sheets of tetrahedra. Its lowest layers are held at the bulk's places, and their cut bonds are capped with H. Its top was annealed with the learned potential PET-MAD-S 1.6, and r²SCAN+rVV10 then chose among several forms. Its cell has 64 O, 32 Si and 16 H, and one adsorbate on one side, which is 0.61 per nm².", "search": "The learned potential PET-MAD with D3 and another learned potential proposed poses from 240 starts and 54 further moves. DFT took a few steps in 10 trials, and went on to relax 4. The search was for the whole molecule, and didn't look for its reactions, whose products may lie much lower. Starts were put in contact, so a barrier may lie between the gas and a structure here.", "known_errors": "Against 14 measured energies of small molecules on hydroxylated silica, r²SCAN+rVV10 failed our check. It missed them by 0.51 eV on average (95% of their mean), mostly binding too strongly, and changes between like cases by 0.30 eV (326%). The other methods' errors in the energies were 83% in rev-vdW-DF2, 78% in RPBE-D3, 101% in HSE06-D3 and 93% in ωB97M-V. All but one of those cases set a powder against the best site of a small patch of glass, which has deep hollows and strained Si. They leave out additions across a Si–O bond, by a rule made after the first results. On quartz, the one crystal, r²SCAN+rVV10's error was 5%. None of those adsorbates had Ni. In 76 adsorptions of molecules on silicon and, less often, its oxide and nitride, mostly weak ones, the mean differences from our values corrected to CCSD(T) were 8% (0.05 eV) for r²SCAN+rVV10, 10% for rev-vdW-DF2, 12% for ωB97M-V, 15% for RPBE-D3 and 17% for HSE06-D3. In 70 random cases, two searches that were at least as thorough as this one differed by over 0.05 eV in five (by up to 1.2 eV, or about 50%), and in a sixth only one of them found a minimum with the molecule whole. So a lower structure is missed in a few per cent or more. In 25 cases, 1.3 to 2 times the area moved the energy by 0.02 eV on average (1%), and 0.19 at most. In 27 cases on nine crystalline faces, a slab half as thick again moved it by 0.01 eV on average (1%) and 0.08 at most, but on rutile TiO₂(110) the thickness moved it by up to 0.3 eV (12%).", "adsorption_energy_eV": {"r²SCAN+rVV10": -0.5, "rev-vdW-DF2": -0.37, "RPBE-D3": -0.38, "HSE06-D3": -0.52, "ωB97M-V": -0.49}, "agreement": "The 5 functionals agree on the sign. They span 0.15 eV, or 30% of r²SCAN+rVV10's value.", "log10_of_the_desorption_rate_per_s": {"about": "Only an estimate, which takes the binding energy for the barrier. Its prefactor of 1e16 per second is assumed, and could be off by two or three powers of ten. Each 0.1 eV of error in the energy is about another, and r²SCAN+rVV10 mostly binds too strongly, so the true rate is probably higher, and may lie outside the range. A reaction may come first.", "150 °C": {"r²SCAN+rVV10": 10, "range_over_the_functionals": [10, 12]}, "300 °C": {"r²SCAN+rVV10": 12, "range_over_the_functionals": [11, 13]}}, "in_r²SCAN+rVV10": {"geometry": {"about": "A bond here is a distance within 0.4 Å of the sum of two covalent radii, or 0.3 Å with H.", "binding": "No atom of it is within bonding distance of the surface. It accepts 1 hydrogen bond.", "hydrogen_bonds_ang": [{"surface O–H···O": 2.27}], "height_of_its_lowest_O_over_the_outermost_O_ang": 1.06, "largest_move_in_the_slab_but_for_H_ang": {"O": 0.36}, "shortest_distance_to_its_periodic_images_ang": 8.31}, "parts_of_the_energy_eV": {"straining_the_slab": 0.08, "straining_the_adsorbate": 0.01, "joining_the_two_in_those_shapes": -0.59}, "rVV10's_term_within_the_whole_eV": -0.3, "bader_charges_e": {"net_on_the_adsorbate's_atoms": 0.0, "at_its_closest_bonds_before_and_after": {"surface H (which had bonds to 1 O)": [0.62, 0.62], "adsorbate O (which had bonds to 1 C)": [-1.18, -1.21]}}, "dipole_of_the_free_adsorbate_debye": 0.0, "shift_of_the_vacuum_level_on_adsorption_eV": -0.09, "other_relaxed_structures": [{"binding": "No atom of it is within bonding distance of the surface, and it has no ordinary hydrogen bond.", "energy_from_the_same_zero_eV": -0.5}], "structure": {"about": "In Å, from the slab's nearest atom, with z along the outward normal.", "cell_ang": [[12.857, 0.0, 0.0], [-2.052, 12.692, 0.0], [0.0, 0.0, 29.0]], "adsorbate": ["Ni -4.76 0.89 1.84", "C -4.59 1.12 3.61", "O -4.48 1.26 4.74", "C -5.99 -0.40 1.59", "O -6.79 -1.21 1.50", "C -5.33 2.45 1.14", "O -5.68 3.46 0.75", "C -3.16 0.46 1.19", "O -2.10 0.21 0.84"], "nearest_atoms_of_the_slab": ["H 0.00 0.00 0.00", "H -7.60 -2.84 -0.24", "H -8.87 -0.35 -0.15", "O -5.01 -2.79 -0.34", "O -8.53 0.54 -0.23", "O 0.60 0.30 -0.69", "O -7.19 2.23 -1.67", "O -3.49 -1.02 -1.67", "O -2.83 3.38 -0.65", "O -8.47 -2.91 -0.64", "O -6.02 4.57 -2.24", "H -5.77 6.56 -0.32", "O -2.31 1.31 -2.25", "H -1.91 3.38 -0.37", "Si -6.13 3.00 -2.61", "O -4.67 2.39 -2.34", "Si -2.47 -0.24 -2.65", "O -6.65 6.66 -0.70", "O -6.08 -1.17 -2.08", "H -4.80 -3.73 -0.30", "O -1.00 -0.90 -2.50", "H -3.07 5.93 -0.14"]}}, "orbital_levels_from_the_vacuum_eV": {"about": "A thin slab's edges differ from a thick crystal's, and may be those of either face. An empty level within 1.2 eV of the vacuum is left out.", "r²SCAN+rVV10": {"clean_slab_over_the_whole_zone": {"highest_filled": -8.31, "lowest_empty": -1.59}, "free_adsorbate": {"highest_filled": -6.83, "lowest_empty": -1.99}, "with_the_adsorbate_on_the_mesh": {"highest_filled": -6.73, "lowest_empty": -2.11, "shares_of_those_on_the_adsorbate": [0.99, 0.99]}}, "HSE06": {"clean_slab_over_the_whole_zone": {"highest_filled": -9.17, "lowest_empty": -1.4}, "free_adsorbate": {"highest_filled": -7.44, "lowest_empty": -1.46}, "with_the_adsorbate_on_the_mesh": {"highest_filled": -7.3, "lowest_empty": -1.55, "shares_of_those_on_the_adsorbate": [0.99, 0.98]}}}, "runs_below": "They are those on the slab with its adsorbate, and any that ran out of memory. The references' had like inputs, and are left out with their warnings. The first steps were stopped after six on purpose, which the DFT code can call a failure.", "run_times": ["relaxations with a learned potential, and not DFT (121 atoms): 42 s on one shared H100.", "search for poses with the learned potential PET-MAD-S 1.6.0 and D3 (121 atoms): 1,357 s on 16 vCPUs (Intel Xeon).", "r²SCAN+rVV10 first steps from several poses in the DFT code, 3 runs (121 atoms): 220 to 469 s each on 8 vCPUs (AMD EPYC).", "r²SCAN+rVV10 relaxation, 4 runs (121 atoms): 44 to 261 s each on 8 vCPUs (AMD EPYC).", "r²SCAN+rVV10 single point, 2 runs (121 atoms): 176 to 253 s each on 8 vCPUs (AMD EPYC).", "rev-vdW-DF2 and RPBE single points (121 atoms): 58 s on 8 vCPUs (Intel Xeon).", "HSE06 single point (121 atoms): 20 s on one H200.", "ωB97M-V single point (121 atoms): 25 s on one H200."]}